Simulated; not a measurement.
{"formula": "Hf3Mn4P4", "space_group": "Immm", "property": "magnetic ordering temperature, exchange couplings and magnons", "method": {"name": "r²SCAN linear response, with a classical Monte Carlo", "program": "The DFT code and UppASD 6.0.2"}, "notes": ["The spins are turned slightly, with all the electrons free to relax, and the energy is mapped on E = −Σ J e·e over pairs of unit vectors, so a positive J favours parallel spins.", "The model leaves out anisotropy, which can hold a collinear order against a small gain.", "The Curie–Weiss temperature is much rougher than an ordering temperature, and can have the wrong sign where couplings compete.", "A coupling's neighbours are the number of such pairs that an atom of its first site has, on average.", "The values leave out spin–orbit coupling.", "The remaining notes are on the crystal's structure and ground state.", "r²SCAN can give a metal moments that are too large, or that the real one lacks, and can choose the wrong order."], "caution": "Some of these results are doubtful; see the notes after them.", "values": {"neel_temperature_K": null, "mean_field_temperature_K": null, "curie_weiss_temperature_K": 198, "model_keeps_the_order": false, "magnon_bandwidth_meV": null, "mean_spins_with_what_they_induce_μB": {"Mn": 2.28}, "chief_couplings": [{"pair": "Mn–Mn", "distance_Å": 2.7, "neighbours": 2, "spins": "parallel", "J_meV": 22.4}, {"pair": "Mn–Mn", "distance_Å": 2.75, "neighbours": 1, "spins": "opposed", "J_meV": 55.0}, {"pair": "Mn–Mn", "distance_Å": 3.55, "neighbours": 2, "spins": "parallel", "J_meV": 26.6}, {"pair": "Mn–Mn", "distance_Å": 4.49, "neighbours": 2, "spins": "opposed", "J_meV": -18.3}, {"pair": "Mn–Mn", "distance_Å": 6.11, "neighbours": 1, "spins": "parallel", "J_meV": -30.6}, {"pair": "Mn–Mn", "distance_Å": 6.3, "neighbours": 2, "spins": "parallel", "J_meV": 18.7}]}, "structure": {"cell": {"a": 3.554, "b": 6.964, "c": 12.63}, "sites": [["Hf", "2a", 0, 0, 0], ["Hf", "4j", 0.5, 0, 0.3824], ["Mn", "8l", 0, 0.3029, 0.3248], ["P", "4h", 0, 0.2085, 0.5], ["P", "4i", 0, 0, 0.2236]], "relaxed_in": "r²SCAN", "starting_structure": "a calculated one from the Alexandria database"}, "ground_state": {"method": "r²SCAN", "program": "dft", "energy_above_hull_meV_per_atom": 76, "magnetic_order": "antiferromagnetic"}, "notes_on_the_results": {"notes": ["In this calculation it is a metal.", "All of one atom's couplings add up to: Mn +103 meV. In such a sum each counts as positive where it favours this order. The model fades them out between 12 and 24 Å, and each sum is of the faded ones, though the chief couplings are given whole. In the model, parallel spins lie 26 meV per spin above this order, with the structure held.", "Cooled in UppASD, the model ends in a spiral or canted state, 82 meV per spin below this order. That gain is 61.6% of the cooled state's energy. In that state the Mn–Mn pairs at 2.75 Å that are opposed in this order have a mean cosine of +0.94, and the Mn–Mn pairs at 7.82 Å that are parallel in this order have a mean cosine of −1.00.", "In a classical Monte Carlo (UppASD) the cooled state orders at 813 K, against 1040 K in mean field. Since that state isn't the collinear order that was calculated, neither of its temperatures is given as a value. Couplings from small turns may not hold so far from the calculated order, so they suggest only that turning some spins would lower it.", "The response is on a k-mesh of 640 points, with a smearing of 0.1 eV.", "A metal's distant couplings converge slowly. In our test on 142 metals of up to 16 atoms, by the force theorem, a k-mesh 1.5 times as fine, with the couplings faded out by 36 Å, changed the mean-field temperature by a median 1%. It changed those stiffnesses and magnon speeds that we would give as values by a median 3%, and one in ten by over 14%, and it reversed the order's stability against small turns in 9 of the metals."]}, "run_times": {"this_property": ["r²SCAN single point (11 atoms, 120 k-points, spin-polarised, light settings): 12 s on 4 vCPUs (AMD EPYC).", "r²SCAN single point with exchange couplings (11 atoms, 640 k-points, spin-polarised): 26 min on 16 vCPUs (Intel Xeon).", "UppASD, classical Heisenberg Monte Carlo temperature scan with the model's ground state (4 spins and 2,952 couplings per cell, supercells of some thousands of spins): 14 min on 4 vCPUs (AMD EPYC).", "Together these used 8.0 vCPU-hours."]}}